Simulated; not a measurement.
{"formula": "CdZnGe2As4", "space_group": "I-4", "property": "orbital make-up of the electronic states", "method": {"name": "r²SCAN, with Löwdin's projections of the states", "program": "our DFT code", "known_error": "In our tests on 61 crystals, our DFT code and VASP agreed within 0.05 eV on a centre and 1 point on a share nine times in ten, but another choice of orbitals often changes a share by 10 to 60% of itself, and typically moves a centre by 0.1 eV, or by 0.3 for an early metal's d and 0.7 for a metal's p."}, "notes": ["Our DFT code projects the states on free atoms' orbitals, made orthogonal by Löwdin's method, and our own script averages over energy, so counts and shares are approximate.", "A shell's centre is the mean energy of the middle 80% of its filled states, over all its element's atoms, and its marks are the means around their 10% and 90% points. Its count includes its share of the bonds, so a formally empty shell has one too.", "In our tests against measurement (in arXiv:1505.05245 and arXiv:2007.11150), r²SCAN put the d states of Zn and Cd 1.6 to 3.2 eV too high.", "Energies are from the valence-band top, and states are counted down to −17 eV. A shell may have gaps between its marks, so its centre is a mean and needn't be a level. Weight in a distant band can pull a mark far out, and the centre too.", "The shares of the highest filled and the lowest empty state are means over any states that are degenerate with them. Those within 0.3 eV can differ, since a flatter band nearby can outweigh that state.", "The rest of the states lies in shells that aren't named, such as most elements' outer s, or in no orbital, as between the atoms. Most metals' empty p shells aren't projected on, so their neighbours' counts and shares take in part of that weight."], "caution": "Some of these results are doubtful; see the notes after them.", "values": {"filled_shells": {"Cd 4d": {"electrons_per_atom": 10.0, "centre_eV": -8.58, "lower_mark_eV": -8.9, "upper_mark_eV": -8.2}, "Zn 3d": {"electrons_per_atom": 10.0, "centre_eV": -7.06, "lower_mark_eV": -7.4, "upper_mark_eV": -6.8}, "Ge 4s": {"electrons_per_atom": 1.3, "centre_eV": -9.54, "lower_mark_eV": -13.0, "upper_mark_eV": -5.8}, "Ge 4p": {"electrons_per_atom": 2.4, "centre_eV": null, "lower_mark_eV": null, "upper_mark_eV": -1.9}, "As 4s": {"electrons_per_atom": 1.7, "centre_eV": -10.96, "lower_mark_eV": -12.8, "upper_mark_eV": -5.2}, "As 4p": {"electrons_per_atom": 3.9, "centre_eV": -2.9, "lower_mark_eV": -6.9, "upper_mark_eV": -0.8}}, "shares_within_0.3_eV_of_the_valence_band_top_percent": {"As 4p": 86, "Ge 4p": 5, "Cd 4d": 2, "Zn 3d": 1, "As 4s": 1, "the rest": 5}, "shares_within_0.3_eV_of_the_conduction_band_bottom_percent": {"As 4p": 27, "As 4s": 26, "Ge 4s": 23, "Ge 4p": 1, "the rest": 23}, "shares_of_the_highest_filled_state_percent": {"As 4p": 88, "Ge 4p": 5, "Zn 3d": 2, "Cd 4d": 1, "As 4s": 1, "the rest": 4}, "shares_of_the_lowest_empty_state_percent": {"As 4s": 32, "Ge 4s": 25, "As 4p": 16, "the rest": 26}}, "structure": {"cell": {"a": 5.818, "c": 11.288}, "sites": [["Cd", "2a", 0, 0, 0], ["Zn", "2c", 0, 0.5, 0.25], ["Ge", "2b", 0, 0, 0.5], ["Ge", "2d", 0, 0.5, 0.75], ["As", "8g", 0.2352, 0.2385, 0.6299]], "relaxed_in": "r²SCAN", "starting_structure": "a calculated one from the Open Quantum Materials Database"}, "ground_state": {"method": "r²SCAN", "program": "our DFT code", "energy_above_hull_meV_per_atom": 10, "magnetic_order": "none"}, "notes_on_the_results": {"notes": ["Part of Ge 4p lies far down, among the s bands, which pull its lower mark down to −11.5 eV, and can pull its centre too, which comes out at −4.84 eV, so neither is given as a value.", "At the conduction-band bottom the band is so light that few k-points lie near it, so the shares within 0.3 eV of it may be off by 10 points.", "The remaining notes are on the crystal's structure and ground state.", "In r²SCAN, a gap as narrow as this crystal's is often half the real one, or less."]}, "run_times": {"this_property": ["Our DFT code, r²SCAN single point with density of states (8 atoms, 6×6×6 k-mesh, 11×11×11 k-mesh for the density of states): 40 s on 16 vCPUs (AMD EPYC)."]}}